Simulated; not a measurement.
{"formula": "SrCu2O4", "space_group": "I4_1/a", "property": "large polarons", "method": {"name": "r²SCAN, by Fröhlich's model and Feynman's solution of it, from the band masses, the Born charges and the vibrations at Γ", "program": "dft", "known_error": "In our tests on six simple semiconductors and halides, the electrons' coupling lay within 20% of the value that follows from measurements in five (listed by Devreese, arXiv:cond-mat/0004497) and was half of it in CuCl (whose measured phonon we took from memory), and holes, edges of d or f bands and compounds of Pb, Bi or Po weren't tested."}, "notes": ["Masses are in electron masses, at the polar phonons' energy from each band edge, and α is the Fröhlich coupling. The model leaves out short-range forces, which can trap a carrier whatever its α.", "Here k is in the reciprocal vectors of the cell that is given.", "The remaining notes are on the crystal's structure and ground state.", "In our tests on oxides and fluorides of Cu or Ag that is beyond divalent, the gap in r²SCAN was typically 45 to 65% narrower than HSE06's, which may itself be too wide."], "caution": "Some of these results are doubtful; see the notes after them.", "structure": {"origin_choice": 2, "cell": {"a": 5.954, "c": 9.463}, "sites": [["Sr", "4a", 0, 0.25, 0.125], ["Cu", "8d", 0, 0, 0.5], ["O", "16f", 0.1425, 0.0103, 0.3282]], "relaxed_in": "r²SCAN", "starting_structure": "a calculated one, made by putting other elements into a structure from the Materials Project or the Crystallography Open Database and relaxing it with the learned potential PET-OMat"}, "values": {"electron_frohlich_coupling": 1.82, "electron_polaron_binding_meV": 77, "electron_polaron_mass_m_e": 8.1, "hole_frohlich_coupling": null, "hole_polaron_binding_meV": null, "hole_polaron_mass_m_e": null, "mean_longitudinal_polar_phonon_meV": 41}, "ground_state": {"method": "r²SCAN", "program": "dft", "energy_above_hull_meV_per_atom": 0, "magnetic_order": "none"}, "notes_on_the_results": {"notes": ["ε∞ is 7.87 and ε₀ is 11.3, and 1/ε∞ − 1/ε₀, as a mean over directions, is 0.0405. The longitudinal polar modes that screen most lie between 20 and 85 meV. One mean stands for them only roughly.", "Electrons, at Γ: the conductivity mass is 5.6, and α uses ⟨√m⟩² = 5.8. Summed over the polar modes, α is 1.82, and with a mean phonon of 41 meV the length √(ħ/2mω) is 4.0 Å. The polaron is bound by 77.0 meV, and its mass is 8.1. So heavy a carrier, with so short a length, may really be a small polaron, which this model doesn't describe.", "Holes, at a point near k = (0.1, 0.46, 0.22): the conductivity mass is 7.3, and α uses ⟨√m⟩² = 10. Summed over the polar modes, α is 2.37, and with a mean phonon of 41 meV the length √(ħ/2mω) is 3.0 Å. The polaron is bound by 101 meV, and its mass is 17. With the band's anisotropy, the coupling is taken to add to the polaron's mass as α = 3.76 would in a round band. By direction and band, the masses run from about 3.3 to 50 or more, so one mass stands for them only roughly. The polaron's binding and mass are unsure, and α is rough, since the length is too short for a model that treats the crystal as a continuum. None of these numbers for the holes counts as a value, since in r²SCAN another valley, or a flat stretch of the band, lies within 0.05 eV of their edge, and the model leaves that out.", "With so narrow a calculated gap, ε∞ and a light band's mass can be far off, and the polarons' values with them."]}, "run_times": {"this_property": ["r²SCAN DFPT Γ-point phonons, permittivity and Born charges with their ground state (14 atoms, 128 k-points, 128-point k-mesh for the field's response in a reduced basis): 11 min on 16 vCPUs (Intel Xeon).", "r²SCAN single point with band energies, 4 runs (14 atoms, 4×4×4 k-mesh): from 4 s (bands at 1 k-point) to 7 s (bands at 49 k-points) on 4 vCPUs (AMD EPYC), summing to 19 s.", "r²SCAN single point with band energies (14 atoms, 4×4×4 k-mesh, bands at 393 k-points): 32 s on 16 vCPUs (Intel Xeon).", "Together these used 3.0 vCPU-hours."]}}